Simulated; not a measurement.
{"formula": "Sr2Au5Ga2", "space_group": "P4/mmm", "property": "electric field gradients and quadrupole couplings", "method": {"name": "r²SCAN", "program": "dft", "known_error": "These runs use's own PAW data, which differ from the ground state's."}, "notes": ["The gradients are for atoms at rest. Vzz is the tensor's principal value of largest size. A coupling is the size of eQVzz/h, for the isotope's tabulated quadrupole moment Q (Stone, IAEA, INDC(NDS)-0833, 2021). A site's number counts its element's sites in the structure's order.", "Spin–orbit coupling is left out, which can move the gradients at and beside Au. In our tests it moved some heavy elements' by next to nothing, and Bi's in Bi₂Se₃ by over half."], "caution": "Some of these results are doubtful; see the notes after them.", "structure": {"cell": {"a": 4.685, "c": 8.924}, "sites": [["Sr", "1a", 0, 0, 0], ["Sr", "1b", 0, 0, 0.5], ["Au", "1c", 0.5, 0.5, 0], ["Au", "4i", 0, 0.5, 0.2338], ["Ga", "2h", 0.5, 0.5, 0.3535]], "relaxed_in": "r²SCAN", "starting_structure": "a calculated one from the Alexandria database"}, "values": {"sites": {"Sr1": {"Vzz_1e21_V_per_m2": 2.43, "asymmetry": 0.0, "isotope": "87Sr", "quadrupole_coupling_size_MHz": 17.9, "highest_NQR_line_MHz": 2.98}, "Sr2": {"Vzz_1e21_V_per_m2": -2.06, "asymmetry": 0.0, "isotope": "87Sr", "quadrupole_coupling_size_MHz": 15.2, "highest_NQR_line_MHz": 2.53}, "Au1": {"Vzz_1e21_V_per_m2": -6.89, "asymmetry": 0.0, "Vzz_axis": "along c (towards a neighbouring Ga)", "isotope": "197Au", "quadrupole_coupling_size_MHz": 91.2, "highest_NQR_line_MHz": 45.6}, "Au2": {"Vzz_1e21_V_per_m2": -20.1, "asymmetry": 0.43, "Vzz_axis": "at right angles to c", "isotope": "197Au", "quadrupole_coupling_size_MHz": 265, "highest_NQR_line_MHz": 137}, "Ga": {"Vzz_1e21_V_per_m2": 2.45, "asymmetry": 0.0, "isotope": "69Ga", "quadrupole_coupling_size_MHz": 10.2, "highest_NQR_line_MHz": 5.08}}}, "ground_state": {"method": "r²SCAN", "program": "dft", "energy_above_hull_meV_per_atom": 83, "magnetic_order": "none"}, "notes_on_the_results": {"notes": ["By Löwdin's projections in the DFT code, Au1's d orbitals hold 9.71 electrons, and dxy + dx²−y² − (dxz + dyz)/2 − dz² is 0.00, with z along the axis of Vzz; Au2's d orbitals hold 9.67 electrons, and dxy + dx²−y² − (dxz + dyz)/2 − dz² is +0.06, with z along the axis of Vzz. These counts move charge from anions to cations, so they compare only between sites with like neighbours, and to about 0.03 electron. A positive imbalance makes Vzz more positive, but uneven p orbitals, which aren't counted, often outweigh it.", "The gradient at Au1 and Au2 is less sure than the known error says. Those of linear gold(I) were 11 to 38% too small, and those of square-planar gold(III) up to 1.9 mm/s off, most of all where the measured one is near zero.", "At Sr1, Sr2 and Ga, a coarser mesh of k-points may change the gradient by up to a quarter, or by 0.04 × 10²¹ V/m² where it is small."]}, "run_times": {"this_property": ["r²SCAN single point with electric field gradients (9 atoms, 1,944 k-points): 32 s on 4 vCPUs (AMD EPYC).", "r²SCAN single point with electric field gradients on a coarser k-mesh as a check (9 atoms, 968 k-points): 49 s on 4 vCPUs (Intel Xeon).", "r²SCAN single point (9 atoms, 486 k-points): 24 s on 4 vCPUs (AMD EPYC).", "Together these used 7.0 vCPU-minutes."]}}